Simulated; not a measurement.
{"formula": "Ba6Bi4O", "space_group": "P4/mnc", "property": "band gap", "method": {"name": "HSE06, without phonons or spin–orbit coupling", "program": "dft", "known_error": "We have no test on such magnets, and in our tests on 44 magnetic insulators of 3d metals HSE06 missed the measured gap by 0.7 eV on average."}, "notes": ["Whether the gap is direct is judged in the zone of the magnetic cell, which is twice as large as the crystal's primitive cell and folds its bands.", "Spin–orbit coupling, which is left out, may narrow or close this gap.", "In our tests on 266 insulators with bismuth, it took 0.45 eV off the gap in the median, and up to 1.7.", "HSE06 with spin–orbit coupling isn't set up here for magnets.", "The remaining notes are on the crystal's structure and ground state.", "The ground state's band edges weren't searched for again with spin–orbit coupling, so its gap with that may be too wide. The ground state's two gaps alone don't show whether spin–orbit coupling has inverted the bands.", "r²SCAN+rVV10 can choose the wrong magnetic order, or give one to a crystal that really has none."], "values": {"band_gap_eV": 0.27, "gap_type": "indirect", "least_direct_gap_eV": 0.32, "band_gap_with_spin_orbit_eV": null, "sizes_of_the_largest_moments_within_atomic_spheres_μB": {"Bi": 0.19}}, "structure": {"cell": {"a": 9.24, "c": 10.032}, "sites": [["Ba", "4e", 0, 0, 0.2407], ["Ba", "8h", 0.1363, 0.3126, 0], ["Bi", "8g", 0.1352, 0.6352, 0.25], ["O", "2a", 0, 0, 0]], "relaxed_in": "r²SCAN+rVV10", "starting_structure": "a calculated one from the Alexandria database"}, "ground_state": {"method": "r²SCAN+rVV10", "program": "dft", "energy_above_hull_meV_per_atom": 102, "band_gap_eV": 0.17, "band_gap_with_spin_orbit_eV": 0.06, "magnetic_order": "antiferromagnetic"}, "run_times": {"this_property": ["HSE06 single point with band energies, 2 runs (44 atoms, 4 k-points, spin-polarised): 1.9 min (bands at 3 k-points) and 4.5 min (bands at 10 k-points) on 32 vCPUs (AMD EPYC)."]}}